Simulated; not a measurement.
{"material": "monolayer BiOI on NiAl(110)", "family": "contacts to monolayer semiconductors", "design": {"channel": "BiOI", "contact": "NiAl", "face": null}, "system": "monolayer BiOI on NiAl(110)", "channel": "BiOI", "contact": "NiAl", "contact_structure": "B2", "contact_face": "(110)", "method": "One unstrained sheet on a slab of the contact, relaxed in r²SCAN+rVV10 by our DFT code, with 0.1 eV of Gaussian smearing, from a structure that the learned potential PET-MAD had chosen and relaxed. The Fermi level and the electrostatic potential are from r²SCAN+rVV10 single points in our DFT code. The work of separation is from r²SCAN+rVV10 single points on the whole and its two parts, in our DFT code. The free sheet's HSE06 band edges, from our DFT code, with spin–orbit shifts from HSE06 runs with and without the coupling in our DFT code, are placed by the electrostatic potential at the sheet's innermost atoms. The values are the cells' weighted mean. The check against measurements used spin–orbit shifts from r²SCAN+rVV10 in VASP, and wasn't repeated with the shifts that are used here.", "check_against_measurements": {"summary": "Against published spectra of 18 monolayers on clean conductors (such as those of Bruix et al.), hole barriers were 0.20 eV off (root mean square, and 0.64 at worst), and the change from one channel to another 0.13 eV off, while three monolayer transistors' electron barriers (Xing et al. and Liu et al.) were 0.16 to 0.63 eV under the calculated ones. The change from one contact to another is much less sure: in those spectra it was 0.23 eV off, no better than predicting no change (0.20), and in devices, mostly of thicker flakes that were calculated as one sheet, it was 0.34 eV off against 0.42, a gain that rests on one laboratory's series, with only 5 of 14 large calculated changes measured at half their size or more. One more measured contact gave no result, as its relaxation didn't settle. A later comparison, with one spectrum each of MoSSe, WSSe, PtTe₂, phosphorene, arsenene and PbI₂ (such as that of Sakano et al.), was worse: their hole barriers were 0.38 eV off (0.73 for phosphorene), and a change of channel 0.41 eV, against 0.73 for predicting none. Beyond those, only the dichalcogenides of Mo and W, PtSe₂, InSe and GaSe were compared. The other properties, the metallic compounds and most of the other contacts weren't.", "properties": {"electron barrier": {"bar": "missed, with an error of 0.23 eV in a change of contact in spectra, against 0.20 for predicting no change, though it met the bar in devices and, over all the spectra, for a change of channel", "least_change_taken_as_resolved": "0.45 eV"}, "hole barrier": {"bar": "missed, with an error of 0.23 eV in a change of contact in spectra, against 0.20 for predicting no change, though it met the bar in devices and, over all the spectra, for a change of channel", "least_change_taken_as_resolved": "0.45 eV"}}, "failed": {"a barrier's change between two contacts, against spectra": "an error in a change of 0.23 eV, against a bar of 0.40 and 0.20 for predicting no change, though it beat that against devices"}}, "limits": "This is an ideal, clean and static contact to an undoped sheet, unlike a metal that is evaporated straight onto one. The free sheet's edges are moved rigidly, which leaves out the contact's screening of the gap and the mixing of their states. Barriers read from transistors can be far lower. Only pure Fe, Co and Ni have spin, and no charge density wave is looked for, though a contact's free top layer can relax into one. The sheet can shift one thin slab's work function by up to about 0.3 eV.", "caution": "Some of these results are doubtful; see the notes after them.", "definitions": "The electron barrier is the sheet's conduction edge less the Fermi level, and the hole barrier the Fermi level less its valence edge. The spacing is between the two facing planes of atoms. The work of separation parts the two without letting either relax.", "free_sheet": {"structure": "matlockite type", "lattice_A": [3.984, 3.984], "ionisation_energy_eV": 6.767, "electron_affinity_eV": 4.824}, "values": {"electron_barrier_eV": -0.281, "hole_barrier_eV": 2.224, "work_function_of_slab_underside_eV": 4.896, "vacuum_level_change_on_adding_sheet_eV": -0.324, "rigid_work_of_separation_J_per_m2": 0.285, "spacing_between_outer_planes_A": 3.651}, "cells": [{"contact_thickness": "5 planes", "contact_strains": [-0.0038, -0.0138], "area_A2": 79.38, "weight": 0.5, "values": {"electron_barrier_eV": -0.287, "hole_barrier_eV": 2.23, "work_function_of_slab_underside_eV": 4.886, "vacuum_level_change_on_adding_sheet_eV": -0.32, "rigid_work_of_separation_J_per_m2": 0.283, "spacing_between_outer_planes_A": 3.649}, "largest_force_eV_per_A": 0.018, "structure_from_learned_potential": {"cell_A": [[3.984, 0.0, 0.0], [0.0, 19.922, 0.0], [0.0, 0.0, 32.003]], "symbols": ["Bi", "I", "Bi", "O", "O", "I", "Bi", "I", "Bi", "O", "O", "I", "Bi", "I", "Bi", "O", "O", "I", "Bi", "I", "Bi", "O", "O", "I", "Bi", "I", "Bi", "O", "O", "I", "Al", "Al", "Al", "Al", "Al", "Al", "Al", "Ni", "Ni", "Ni", "Ni", "Ni", "Ni", "Ni", "Al", "Al", "Al", "Al", "Al", "Al", "Al", "Ni", "Ni", "Ni", "Ni", "Ni", "Ni", "Ni", "Al", "Al", "Al", "Al", "Al", "Al", "Al", "Ni", "Ni", "Ni", "Ni", "Ni", "Ni", "Ni", "Al", "Al", "Al", "Al", "Al", "Al", "Al", "Ni", "Ni", "Ni", "Ni", "Ni", "Ni", "Ni", "Al", "Al", "Al", "Al", "Al", "Al", "Al", "Ni", "Ni", "Ni", "Ni", "Ni", "Ni", "Ni"], "positions_A": [[3.949, 10.805, 23.126], [5.935, 12.789, 24.995], [5.936, 12.793, 20.679], [3.947, 12.791, 21.888], [5.939, 10.799, 21.889], [3.945, 10.806, 18.76], [3.948, 14.782, 23.127], [5.936, 16.771, 24.997], [5.936, 16.778, 20.695], [3.948, 16.774, 21.896], [5.939, 14.784, 21.89], [3.945, 14.779, 18.761], [3.947, 18.77, 23.137], [5.932, 20.757, 25.003], [5.934, 20.76, 20.696], [3.946, 20.76, 21.9], [5.939, 18.767, 21.901], [3.956, 18.771, 18.776], [3.945, 22.755, 23.135], [5.932, 24.745, 25.002], [5.934, 24.745, 20.694], [3.947, 24.743, 21.9], [5.936, 22.752, 21.898], [3.949, 22.753, 18.766], [3.947, 26.74, 23.135], [5.937, 28.731, 24.995], [5.936, 28.728, 20.692], [3.949, 28.73, 21.894], [5.939, 26.739, 21.898], [3.958, 26.732, 18.778], [0.002, 0.005, 15.297], [0.001, 2.846, 15.352], [0.002, 5.686, 15.302], [0.002, 8.541, 15.273], [0.003, 11.389, 15.334], [0.003, 14.225, 15.339], [0.002, 17.072, 15.276], [1.993, 1.419, 15.086], [1.993, 4.273, 15.085], [1.994, 7.118, 15.091], [1.994, 9.955, 15.09], [1.995, 12.807, 15.083], [1.994, 15.659, 15.09], [1.995, 18.496, 15.091], [1.992, 0.0, 13.175], [1.992, 2.846, 13.175], [1.992, 5.692, 13.175], [1.992, 8.538, 13.175], [1.992, 11.384, 13.175], [1.992, 14.23, 13.175], [1.992, 17.076, 13.175], [0.0, 1.423, 13.145], [0.0, 4.269, 13.145], [0.0, 7.115, 13.145], [0.0, 9.961, 13.145], [0.0, 12.807, 13.145], [0.0, 15.653, 13.145], [0.0, 18.499, 13.145], [0.0, 0.0, 11.139], [0.0, 2.846, 11.139], [0.0, 5.692, 11.139], [0.0, 8.538, 11.139], [0.0, 11.384, 11.139], [0.0, 14.23, 11.139], [0.0, 17.076, 11.139], [1.992, 1.423, 11.136], [1.992, 4.269, 11.136], [1.992, 7.115, 11.136], [1.992, 9.961, 11.136], [1.992, 12.807, 11.136], [1.992, 15.653, 11.136], [1.992, 18.499, 11.136], [1.992, 0.0, 9.091], [1.992, 2.846, 9.091], [1.992, 5.692, 9.091], [1.992, 8.538, 9.091], [1.992, 11.384, 9.091], [1.992, 14.23, 9.091], [1.992, 17.076, 9.091], [0.0, 1.423, 9.142], [0.0, 4.269, 9.142], [0.0, 7.115, 9.142], [0.0, 9.961, 9.142], [0.0, 12.807, 9.142], [0.0, 15.653, 9.142], [0.0, 18.499, 9.142], [0.0, 0.0, 7.0], [0.0, 2.846, 7.0], [0.0, 5.692, 7.0], [0.0, 8.538, 7.0], [0.0, 11.384, 7.0], [0.0, 14.23, 7.0], [0.0, 17.076, 7.0], [1.992, 1.423, 7.158], [1.992, 4.269, 7.158], [1.992, 7.115, 7.158], [1.992, 9.961, 7.158], [1.992, 12.807, 7.158], [1.992, 15.653, 7.158], [1.992, 18.499, 7.158]]}, "structure_after_dft": {"cell_A": [[3.984, 0.0, 0.0], [0.0, 19.922, 0.0], [0.0, 0.0, 32.003]], "symbols": ["Bi", "I", "Bi", "O", "O", "I", "Bi", "I", "Bi", "O", "O", "I", "Bi", "I", "Bi", "O", "O", "I", "Bi", "I", "Bi", "O", "O", "I", "Bi", "I", "Bi", "O", "O", "I", "Al", "Al", "Al", "Al", "Al", "Al", "Al", "Ni", "Ni", "Ni", "Ni", "Ni", "Ni", "Ni", "Al", "Al", "Al", "Al", "Al", "Al", "Al", "Ni", "Ni", "Ni", "Ni", "Ni", "Ni", "Ni", "Al", "Al", "Al", "Al", "Al", "Al", "Al", "Ni", "Ni", "Ni", "Ni", "Ni", "Ni", "Ni", "Al", "Al", "Al", "Al", "Al", "Al", "Al", "Ni", "Ni", "Ni", "Ni", "Ni", "Ni", "Ni", "Al", "Al", "Al", "Al", "Al", "Al", "Al", "Ni", "Ni", "Ni", "Ni", "Ni", "Ni", "Ni"], "positions_A": [[3.945, 10.797, 23.134], [5.938, 12.788, 24.983], [5.937, 12.788, 20.693], [3.946, 12.788, 21.911], [5.938, 10.795, 21.911], [3.947, 10.8, 18.834], [3.945, 14.78, 23.133], [5.938, 16.773, 24.983], [5.937, 16.774, 20.696], [3.946, 16.773, 21.91], [5.938, 14.782, 21.91], [3.947, 14.777, 18.834], [3.945, 18.766, 23.135], [5.938, 20.757, 24.983], [5.937, 20.755, 20.694], [3.946, 20.757, 21.91], [5.938, 18.765, 21.912], [3.946, 18.768, 18.837], [3.946, 22.749, 23.131], [5.938, 24.742, 24.983], [5.937, 24.744, 20.693], [3.946, 24.742, 21.91], [5.938, 22.749, 21.908], [3.947, 22.75, 18.828], [3.945, 26.733, 23.135], [5.938, 28.726, 24.983], [5.937, 28.725, 20.697], [3.946, 28.726, 21.91], [5.938, 26.734, 21.912], [3.946, 26.73, 18.837], [0.001, 0.004, 15.281], [0.0, 2.846, 15.3], [0.001, 5.688, 15.282], [0.001, 8.54, 15.276], [0.001, 11.388, 15.291], [0.001, 14.227, 15.292], [0.001, 17.074, 15.276], [1.993, 1.421, 15.084], [1.993, 4.271, 15.084], [1.993, 7.116, 15.085], [1.993, 9.959, 15.084], [1.993, 12.807, 15.083], [1.993, 15.655, 15.084], [1.993, 18.498, 15.085], [1.992, 0.0, 13.166], [1.992, 2.846, 13.166], [1.992, 5.692, 13.166], [1.992, 8.538, 13.166], [1.992, 11.384, 13.166], [1.992, 14.23, 13.166], [1.992, 17.076, 13.166], [0.0, 1.423, 13.141], [0.0, 4.269, 13.141], [0.0, 7.115, 13.141], [0.0, 9.961, 13.141], [0.0, 12.807, 13.141], [0.0, 15.653, 13.141], [0.0, 18.499, 13.141], [0.0, 0.0, 11.131], [0.0, 2.846, 11.131], [0.0, 5.692, 11.131], [0.0, 8.538, 11.131], [0.0, 11.384, 11.131], [0.0, 14.23, 11.131], [0.0, 17.076, 11.131], [1.992, 1.423, 11.132], [1.992, 4.269, 11.132], [1.992, 7.115, 11.132], [1.992, 9.961, 11.132], [1.992, 12.807, 11.132], [1.992, 15.653, 11.132], [1.992, 18.499, 11.132], [1.992, 0.0, 9.096], [1.992, 2.846, 9.096], [1.992, 5.692, 9.096], [1.992, 8.538, 9.096], [1.992, 11.384, 9.096], [1.992, 14.23, 9.096], [1.992, 17.076, 9.096], [0.0, 1.423, 9.122], [0.0, 4.269, 9.122], [0.0, 7.115, 9.122], [0.0, 9.961, 9.122], [0.0, 12.807, 9.122], [0.0, 15.653, 9.122], [0.0, 18.499, 9.122], [0.0, 0.0, 6.978], [0.0, 2.846, 6.978], [0.0, 5.692, 6.978], [0.0, 8.538, 6.978], [0.0, 11.384, 6.978], [0.0, 14.23, 6.978], [0.0, 17.076, 6.978], [1.992, 1.423, 7.178], [1.992, 4.269, 7.178], [1.992, 7.115, 7.178], [1.992, 9.961, 7.178], [1.992, 12.807, 7.178], [1.992, 15.653, 7.178], [1.992, 18.499, 7.178]]}}, {"contact_thickness": "6 planes", "contact_strains": [-0.0038, -0.0138], "area_A2": 79.38, "weight": 0.5, "values": {"electron_barrier_eV": -0.275, "hole_barrier_eV": 2.218, "work_function_of_slab_underside_eV": 4.906, "vacuum_level_change_on_adding_sheet_eV": -0.329, "rigid_work_of_separation_J_per_m2": 0.286, "spacing_between_outer_planes_A": 3.653}, "largest_force_eV_per_A": 0.022, "structure_from_learned_potential": {"cell_A": [[3.984, 0.0, 0.0], [0.0, 19.922, 0.0], [0.0, 0.0, 34.035]], "symbols": ["Bi", "I", "Bi", "O", "O", "I", "Bi", "I", "Bi", "O", "O", "I", "Bi", "I", "Bi", "O", "O", "I", "Bi", "I", "Bi", "O", "O", "I", "Bi", "I", "Bi", "O", "O", "I", "Al", "Al", "Al", "Al", "Al", "Al", "Al", "Ni", "Ni", "Ni", "Ni", "Ni", "Ni", "Ni", "Al", "Al", "Al", "Al", "Al", "Al", "Al", "Ni", "Ni", "Ni", "Ni", "Ni", "Ni", "Ni", "Al", "Al", "Al", "Al", "Al", "Al", "Al", "Ni", "Ni", "Ni", "Ni", "Ni", "Ni", "Ni", "Al", "Al", "Al", "Al", "Al", "Al", "Al", "Ni", "Ni", "Ni", "Ni", "Ni", "Ni", "Ni", "Al", "Al", "Al", "Al", "Al", "Al", "Al", "Ni", "Ni", "Ni", "Ni", "Ni", "Ni", "Ni", "Al", "Al", "Al", "Al", "Al", "Al", "Al", "Ni", "Ni", "Ni", "Ni", "Ni", "Ni", "Ni"], "positions_A": [[3.943, 0.003, 25.17], [5.932, 1.993, 27.035], [5.932, 1.995, 22.73], [3.945, 1.992, 23.936], [5.935, 0.001, 23.932], [3.945, 0.002, 20.8], [3.946, 3.989, 25.171], [5.938, 5.98, 27.03], [5.937, 5.976, 22.727], [3.95, 5.978, 23.928], [5.939, 3.988, 23.935], [3.956, 3.981, 20.813], [3.951, 7.976, 25.16], [5.941, 9.96, 27.025], [5.939, 9.962, 22.712], [3.951, 9.961, 23.922], [5.942, 7.97, 23.923], [3.952, 7.976, 20.794], [3.952, 11.953, 25.158], [5.94, 13.941, 27.027], [5.938, 13.948, 22.724], [3.951, 13.944, 23.926], [5.943, 11.954, 23.922], [3.953, 11.947, 20.793], [3.947, 15.939, 25.168], [5.932, 17.927, 27.033], [5.932, 17.932, 22.729], [3.945, 17.931, 23.934], [5.939, 15.936, 23.932], [3.955, 15.941, 20.814], [0.0, 0.0, 17.384], [0.002, 2.84, 17.334], [0.002, 5.696, 17.304], [0.002, 8.544, 17.369], [0.002, 11.379, 17.371], [0.002, 14.227, 17.306], [0.001, 17.082, 17.33], [1.992, 1.427, 17.121], [1.995, 4.272, 17.126], [1.994, 7.111, 17.124], [1.993, 9.961, 17.118], [1.994, 12.812, 17.125], [1.994, 15.651, 17.126], [1.992, 18.496, 17.121], [1.992, 0.0, 15.21], [1.992, 2.846, 15.21], [1.992, 5.692, 15.21], [1.992, 8.538, 15.21], [1.992, 11.384, 15.21], [1.992, 14.23, 15.21], [1.992, 17.076, 15.21], [0.0, 1.423, 15.178], [0.0, 4.269, 15.178], [0.0, 7.115, 15.178], [0.0, 9.961, 15.178], [0.0, 12.807, 15.178], [0.0, 15.653, 15.178], [0.0, 18.499, 15.178], [0.0, 0.0, 13.17], [0.0, 2.846, 13.17], [0.0, 5.692, 13.17], [0.0, 8.538, 13.17], [0.0, 11.384, 13.17], [0.0, 14.23, 13.17], [0.0, 17.076, 13.17], [1.992, 1.423, 13.175], [1.992, 4.269, 13.175], [1.992, 7.115, 13.175], [1.992, 9.961, 13.175], [1.992, 12.807, 13.175], [1.992, 15.653, 13.175], [1.992, 18.499, 13.175], [1.992, 0.0, 11.142], [1.992, 2.846, 11.142], [1.992, 5.692, 11.142], [1.992, 8.538, 11.142], [1.992, 11.384, 11.142], [1.992, 14.23, 11.142], [1.992, 17.076, 11.142], [0.0, 1.423, 11.132], [0.0, 4.269, 11.132], [0.0, 7.115, 11.132], [0.0, 9.961, 11.132], [0.0, 12.807, 11.132], [0.0, 15.653, 11.132], [0.0, 18.499, 11.132], [0.0, 0.0, 9.091], [0.0, 2.846, 9.091], [0.0, 5.692, 9.091], [0.0, 8.538, 9.091], [0.0, 11.384, 9.091], [0.0, 14.23, 9.091], [0.0, 17.076, 9.091], [1.992, 1.423, 9.143], [1.992, 4.269, 9.143], [1.992, 7.115, 9.143], [1.992, 9.961, 9.143], [1.992, 12.807, 9.143], [1.992, 15.653, 9.143], [1.992, 18.499, 9.143], [1.992, 0.0, 7.0], [1.992, 2.846, 7.0], [1.992, 5.692, 7.0], [1.992, 8.538, 7.0], [1.992, 11.384, 7.0], [1.992, 14.23, 7.0], [1.992, 17.076, 7.0], [0.0, 1.423, 7.158], [0.0, 4.269, 7.158], [0.0, 7.115, 7.158], [0.0, 9.961, 7.158], [0.0, 12.807, 7.158], [0.0, 15.653, 7.158], [0.0, 18.499, 7.158]]}, "structure_after_dft": {"cell_A": [[3.984, 0.0, 0.0], [0.0, 19.922, 0.0], [0.0, 0.0, 34.035]], "symbols": ["Bi", "I", "Bi", "O", "O", "I", "Bi", "I", "Bi", "O", "O", "I", "Bi", "I", "Bi", "O", "O", "I", "Bi", "I", "Bi", "O", "O", "I", "Bi", "I", "Bi", "O", "O", "I", "Al", "Al", "Al", "Al", "Al", "Al", "Al", "Ni", "Ni", "Ni", "Ni", "Ni", "Ni", "Ni", "Al", "Al", "Al", "Al", "Al", "Al", "Al", "Ni", "Ni", "Ni", "Ni", "Ni", "Ni", "Ni", "Al", "Al", "Al", "Al", "Al", "Al", "Al", "Ni", "Ni", "Ni", "Ni", "Ni", "Ni", "Ni", "Al", "Al", "Al", "Al", "Al", "Al", "Al", "Ni", "Ni", "Ni", "Ni", "Ni", "Ni", "Ni", "Al", "Al", "Al", "Al", "Al", "Al", "Al", "Ni", "Ni", "Ni", "Ni", "Ni", "Ni", "Ni", "Al", "Al", "Al", "Al", "Al", "Al", "Al", "Ni", "Ni", "Ni", "Ni", "Ni", "Ni", "Ni"], "positions_A": [[3.946, -0.001, 25.165], [5.939, 1.991, 27.017], [5.938, 1.993, 22.728], [3.947, 1.991, 23.944], [5.939, -0.002, 23.942], [3.948, -0.001, 20.862], [3.946, 3.982, 25.17], [5.939, 5.975, 27.017], [5.938, 5.974, 22.73], [3.947, 5.975, 23.943], [5.939, 3.983, 23.946], [3.947, 3.979, 20.871], [3.946, 7.969, 25.167], [5.939, 9.96, 27.017], [5.938, 9.96, 22.726], [3.947, 9.96, 23.945], [5.939, 7.966, 23.944], [3.948, 7.972, 20.868], [3.946, 11.951, 25.167], [5.939, 13.945, 27.017], [5.938, 13.946, 22.73], [3.947, 13.945, 23.943], [5.939, 11.953, 23.944], [3.948, 11.948, 20.867], [3.946, 15.937, 25.169], [5.939, 17.929, 27.017], [5.938, 17.926, 22.727], [3.947, 17.929, 23.944], [5.939, 15.936, 23.946], [3.947, 15.94, 20.871], [0.0, 0.0, 17.341], [0.001, 2.842, 17.319], [0.001, 5.694, 17.313], [0.001, 8.541, 17.33], [0.001, 11.381, 17.331], [0.001, 14.229, 17.313], [0.001, 17.08, 17.319], [1.993, 1.424, 17.105], [1.993, 4.27, 17.106], [1.993, 7.113, 17.105], [1.993, 9.961, 17.104], [1.993, 12.809, 17.105], [1.993, 15.652, 17.106], [1.993, 18.498, 17.105], [1.992, 0.0, 15.195], [1.992, 2.846, 15.195], [1.992, 5.692, 15.195], [1.992, 8.538, 15.195], [1.992, 11.384, 15.195], [1.992, 14.23, 15.195], [1.992, 17.076, 15.195], [0.0, 1.423, 15.18], [0.0, 4.269, 15.18], [0.0, 7.115, 15.18], [0.0, 9.961, 15.18], [0.0, 12.807, 15.18], [0.0, 15.653, 15.18], [0.0, 18.499, 15.18], [0.0, 0.0, 13.156], [0.0, 2.846, 13.156], [0.0, 5.692, 13.156], [0.0, 8.538, 13.156], [0.0, 11.384, 13.156], [0.0, 14.23, 13.156], [0.0, 17.076, 13.156], [1.992, 1.423, 13.179], [1.992, 4.269, 13.179], [1.992, 7.115, 13.179], [1.992, 9.961, 13.179], [1.992, 12.807, 13.179], [1.992, 15.653, 13.179], [1.992, 18.499, 13.179], [1.992, 0.0, 11.138], [1.992, 2.846, 11.138], [1.992, 5.692, 11.138], [1.992, 8.538, 11.138], [1.992, 11.384, 11.138], [1.992, 14.23, 11.138], [1.992, 17.076, 11.138], [0.0, 1.423, 11.117], [0.0, 4.269, 11.117], [0.0, 7.115, 11.117], [0.0, 9.961, 11.117], [0.0, 12.807, 11.117], [0.0, 15.653, 11.117], [0.0, 18.499, 11.117], [0.0, 0.0, 9.099], [0.0, 2.846, 9.099], [0.0, 5.692, 9.099], [0.0, 8.538, 9.099], [0.0, 11.384, 9.099], [0.0, 14.23, 9.099], [0.0, 17.076, 9.099], [1.992, 1.423, 9.114], [1.992, 4.269, 9.114], [1.992, 7.115, 9.114], [1.992, 9.961, 9.114], [1.992, 12.807, 9.114], [1.992, 15.653, 9.114], [1.992, 18.499, 9.114], [1.992, 0.0, 6.972], [1.992, 2.846, 6.972], [1.992, 5.692, 6.972], [1.992, 8.538, 6.972], [1.992, 11.384, 6.972], [1.992, 14.23, 6.972], [1.992, 17.076, 6.972], [0.0, 1.423, 7.189], [0.0, 4.269, 7.189], [0.0, 7.115, 7.189], [0.0, 9.961, 7.189], [0.0, 12.807, 7.189], [0.0, 15.653, 7.189], [0.0, 18.499, 7.189]]}}], "notes_on_the_results": {"notes": ["in the slab's own method the sheet's conduction edge lies at −0.13 eV from the Fermi level, so with 0.1 eV of smearing electrons enter that band and hold the Fermi level there; the electron barrier uses HSE06's edge with its spin–orbit shift, which lies at −0.16 eV from that one", "a negative electron barrier means that there is none, and its size is overstated, by up to 0.16 eV, since in the slab's own method, which has no spin–orbit coupling, that band begins to fill so much later"]}, "run_times": ["starting structure from the learned potential PET-MAD, 2 runs (100 to 114 atoms): 69 to 75 s each on 16 vCPUs (AMD EPYC).", "r²SCAN+rVV10 relaxation in our DFT code, 2 runs (100 to 114 atoms): 544 to 696 s each on 60 vCPUs (AMD EPYC, Intel Xeon).", "r²SCAN+rVV10 single point in our DFT code, 2 runs (100 to 114 atoms): 184 to 240 s each on 60 vCPUs (AMD EPYC).", "r²SCAN+rVV10 single points on the whole and its two parts in our DFT code, 2 runs (100 to 114 atoms): 350 to 422 s each on 60 vCPUs (AMD EPYC, Intel Xeon).", "HSE06 run on the free sheet of BiOI for its spin–orbit shifts, without the coupling, started from r²SCAN, in our DFT code (6 atoms): 30 s on 16 vCPUs (Intel Xeon).", "HSE06 run on the free sheet of BiOI for its spin–orbit shifts, with the coupling, started from r²SCAN, in our DFT code (6 atoms): 369 s on 16 vCPUs (Intel Xeon)."]}